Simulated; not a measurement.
{"formula": "CuCoAlO4", "space_group": "P4_122", "property": "effective masses", "method": {"name": "r²SCAN+U without spin–orbit coupling or phonons, as the bare bands' conductivity masses, averaged over each edge's carriers at 300 K", "program": "The DFT code and BoltzTraP2 26.3.1"}, "notes": ["A carrier's mass is the harmonic mean over directions.", "The distance to the next band is the least at one k-point, among the states within 0.1 eV of the edge.", "The masses are averaged over magnetic domains.", "The moments are held in their order, which a real crystal may have lost at 300 K. Another order, even of nearly the same energy, can halve or double a heavy mass.", "These masses can depend strongly on the U, and with the same U two codes differed by a quarter in one of our tests. Real carriers in such a crystal may hop as small polarons, which are left out.", "The remaining notes are on the crystal's structure and ground state.", "r²SCAN binds monovalent Cu in oxides too weakly against divalent Cu and the metal, by about 0.1 eV for each Cu atom in our test against measurement. So it makes Cu₂O unstable against CuO and Cu, though the real one is stable.", "r²SCAN+U can choose the wrong magnetic order, or give one to a crystal that really has none."], "caution": "Some of these results are doubtful; see the notes after them.", "structure": {"cell": {"a": 5.793, "c": 8.165}, "sites": [["Cu", "4a", 0, 0.2549, 0], ["Co", "4c", 0.2485, 0.2485, 0.375], ["Al", "4b", 0.5, 0.2547, 0], ["O", "8d", 0.0305, 0.2602, 0.7571], ["O", "8d", 0.2606, 0.4799, 0.983]], "relaxed_in": "r²SCAN+U (U = 2.3 eV on Co)", "starting_structure": "a calculated one from the Open Quantum Materials Database"}, "values": {"electron_mass_mₑ": 2.7, "electron_masses_by_direction_mₑ": {"in the ab plane": 1.9, "along c": 44}, "electron_density_of_states_mass_mₑ": 7.8, "effective_density_of_conduction_states_at_300_K_per_cm3": 5.5e+20, "distance_to_the_next_conduction_band_of_its_spin_eV": 0.0, "hole_mass_mₑ": 4.9, "hole_masses_by_direction_mₑ": {"in the ab plane": 14, "along c": 2.1}, "hole_density_of_states_mass_mₑ": 5.3, "effective_density_of_valence_states_at_300_K_per_cm3": 3e+20, "distance_to_the_next_valence_band_of_its_spin_eV": 0.0}, "ground_state": {"method": "r²SCAN+U", "program": "dft", "energy_above_hull_meV_per_atom": 18, "magnetic_order": "antiferromagnetic", "kind_of_order_is_decided_in_this_method": false}, "notes_on_the_results": {"notes": ["The gap of these bands, 0.77 eV, is well under HSE06's, 1.77, but HSE06 can overstate the gaps of such compounds, so either may be the nearer.", "The magnetic cell is twice as large as the crystal's primitive cell. That folds the bands, so the next band can be the same one, brought from another wavevector.", "The remaining notes are on the crystal's structure and ground state.", "One compound that might be among its lowest competing phases, Cu₅Co₁₉O₃₂ (structure by analogy, space group R3m, with 56 atoms in its primitive cell), went uncalculated, so the energy above the hull may be too low.", "The magnetic order is undecided, since the lowest states are too close to rank with confidence.", "The gap depends on the order: in r²SCAN+U and on the same k-points, another state, with a net moment of 1.0 μB per formula unit, has a gap that is 0.24 eV narrower.", "The crystal has moments on Cu, which has no U, and in our tests on such compounds the gap in r²SCAN+U was typically a third of HSE06's."], "on_the_method": {"known_error": "We have no test on magnets or on bands as narrow as its holes', whose masses depend strongly on the functional and the U, and whose real carriers often hop as small polarons."}}, "run_times": {"this_property": ["r²SCAN+U single point with band energies, 8 runs (56 atoms, 96 k-points, spin-polarised): from 1.8 min (bands at 26 k-points) to 6.0 min (bands at 160 k-points) on 16 vCPUs (AMD EPYC), summing to 37 min.", "BoltzTraP2, band interpolation and Boltzmann transport (56 atoms, 32 bands, 396 irreducible k-points): 5 s on 4 vCPUs (AMD EPYC).", "Together these used 9.8 vCPU-hours."]}}